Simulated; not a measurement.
{"molecule": "SiH(OEt)3", "what": "The cross section and rate for the ionisation of triethoxysilane by electrons, with its polarisability, in the gas", "formula": "C6H16O3Si", "ligands": {"OEt": "ethoxo"}, "about": "Each species is calculated as one molecule in vacuum, in its lowest form found. Molecules are chosen to fill series, and some have never been made.", "series": ["The ions of Si(OEt)3X, in the gas", "The ions of SiHX3, in the gas", "The ions of SiH₄₋ₙ(OEt)ₙ, in the gas", "The ions of SiH(OEt)ₙ, in the gas"], "method": {"structure": "The lowest form found of the neutral, a singlet, from starts that the learned potential OrbMol-v2 proposed. It was relaxed in ωB97X-D3(BJ), in PySCF.", "cross_section": "The binary-encounter-Bethe (BEB) model of Kim and Rudd (Phys. Rev. A 50, 3954), a formula with no fitted constant, on the binding and kinetic energies of Hartree–Fock orbitals from PySCF 2.15.1. Those are in def2-TZVP. The level with the largest share (92%) of the orbital that ωB97X-D3(BJ)'s ion lacks is moved to ωB97M-V's vertical ionisation energy, as is any that lies above that, and the others keep Hartree–Fock's energies, which are often too deep. The rates depend strongly on those levels, so they're rougher than the peak. It's the total over all the ions that a collision gives, but leaves out excitation followed by autoionisation. Orbitals of like energies are listed together. Atoms beyond Ne have that basis uncontracted, and SBKJC core potentials, after Huo and Kim (Chem. Phys. Lett. 319, 576). Ionisation from those cores is left out.", "on_G₀W₀'s_levels": "The same sum, on ωB97X-D3(BJ)'s orbitals in that basis, with their binding energies from PySCF's G₀W₀ (density-fitted, by analytic continuation), and with no level moved. Each estimates a band of the photoelectron spectrum, without spin–orbit coupling, though beyond about 20 eV a real band often breaks up into satellites. Levels that DFT puts deeper than 40 eV only keep DFT's energies, and are marked so. A level's make-up is Löwdin's, in the free atoms' orbitals.", "dipole_and_polarisability": "ωB97M-V without its VV10 term, in PySCF, with all electrons in x2c-TZVPPall and diffuse functions. The polarisability is the electronic part alone, from the dipole in small static fields."}, "checks_against_measurements": ["On 13 measured peak cross sections of main-group molecules (etchants, CO2 and halides of Si, Ga, Ge and Sn), BEB on Hartree–Fock's levels is off by a mean of 1.54 Å² (20.6%), and it misses the limits that were set beforehand (20% in values, 50% in their differences, and 85% of those with the right sign). Its mean signed error is -9.8%, and its largest is 3.71 Å². Its differences between related molecules are 38% off, and 10 of the 11 that are clearly not zero have the right sign. On those 13, BEB on G₀W₀'s levels is off by 22.7%, and misses the limits too. On 7 more (alcohols, oxides of nitrogen and C2H2), which are too few to judge, the two are off by 12.5% and 20.6%, or 16.1% and 19.5% with a rough value for SiMe4.", "The rates, and the cross sections away from the peak, aren't checked.", "On 240 measured photoelectron bands up to 20 eV, of 50 small closed-shell molecules with no metal (matched in order), G₀W₀ is off by a mean of 0.24 eV (1.6%) and at most 1.0 eV, which passes the limit of 3% that was set beforehand. On 58 measured first bands of closed shells, many with heavy atoms, G₀W₀ is off by a mean of 0.15 eV (1.3%) and at most 0.5 eV, which passes the limit of 3% that was set beforehand. Radicals' aren't checked.", "On 16 measured polarisabilities (of hydrides, halides, three metallocenes and OsO4), ωB97M-V is off by a mean of 0.31 Å³ (3.6%), which passes the limit of 6% that was set beforehand, as do its trends. It had no case like this one, so this counts as unchecked."], "vertical_ionisation_energy_eV": {"ωB97M-V": 10.28, "PBE0-D3(BJ)": 9.77, "r²SCAN-D4": 9.34, "B2GP-PLYP-D3(BJ)": 10.2}, "Hartree–Fock_orbitals_[binding_eV,kinetic_eV,electrons]": [[12.0, 48.2, 2], [12.0, 54.5, 2, "moved to the ionisation energy"], [12.4, 46.4, 4], [12.6, 44.8, 2], [12.9, 38.7, 2], [13.6, 30.1, 2], [14.3, 32.9, 6], [14.7, 36.3, 4], [15.3, 35.1, 2], [15.8, 40.7, 4], [16.3, 40.2, 2], [17.2, 35.4, 4], [17.6, 36.1, 2], [18.3, 37.3, 4], [19.8, 37.0, 2], [22.8, 38.8, 4], [23.2, 38.0, 2], [27.5, 39.1, 6], [36.4, 70.1, 4], [37.3, 65.0, 2], [306.1, 436.0, 12], [559.0, 794.4, 6]], "BEB_cross_section_Å²": {"12 eV": 0.152, "15 eV": 1.47, "20 eV": 5.91, "30 eV": 13.5, "50 eV": 20.4, "70 eV": 22.4, "100 eV": 22.4, "200 eV": 18.3, "500 eV": 11.0, "1000 eV": 6.71}, "its_peak": {"eV": 82, "Å²": 22.6}, "BEB_rate_coefficient_for_Maxwellian_electrons_m³_per_s": {"kT = 2 eV": {"value": 2.3e-16, "with_the_methods'_highest_and_lowest_ionisation_energies": [2.3e-16, 2.8e-16]}, "kT = 3 eV": {"value": 2.5e-15, "with_the_methods'_highest_and_lowest_ionisation_energies": [2.5e-15, 2.8e-15]}, "kT = 5 eV": {"value": 2.1e-14, "with_the_methods'_highest_and_lowest_ionisation_energies": [2.1e-14, 2.2e-14]}, "kT = 10 eV": {"value": 1.3e-13, "with_the_methods'_highest_and_lowest_ionisation_energies": [1.3e-13, 1.3e-13]}}, "on_G₀W₀'s_levels": {"G₀W₀_levels_[binding_eV,kinetic_eV,electrons,make-up]": [[10.7, 59.3, 2, "72% O 2p"], [10.8, 52.8, 2, "62% O 2p"], [11.1, 53.0, 2, "61% O 2p"], [11.4, 49.4, 4, "50% O 2p, 25% H 1s"], [12.0, 42.8, 2, "34% O 2p, 30% C 2p"], [12.9, 31.3, 2, "41% H 1s, 35% C 2p"], [13.5, 34.4, 6, "46% C 2p, 34% H 1s"], [13.7, 33.9, 4, "48% C 2p, 32% H 1s"], [14.2, 34.1, 2, "43% C 2p, 27% H 1s"], [14.6, 38.5, 4, "55% C 2p, 25% O 2p"], [14.9, 38.7, 2, "46% C 2p, 31% O 2p"], [15.8, 31.9, 2, "54% C 2p, 23% H 1s"], [16.2, 35.1, 4, "45% C 2p, 28% O 2p"], [16.8, 36.7, 4, "41% C 2p, 34% O 2p"], [18.1, 36.3, 2, "29% C 2p, 29% O 2p"], [20.5, 40.3, 4, "32% C 2s, 30% H 1s"], [20.9, 38.9, 2, "29% C 2s, 26% H 1s"], [24.2, 40.5, 6, "51% C 2s, 25% H 1s"], [30.9, 70.2, 4, "65% O 2s"], [31.7, 64.4, 2, "62% O 2s"], [280.1, 435.5, 12, "99% C 1s", "DFT's"], [522.7, 793.8, 6, "100% O 1s", "DFT's"]], "BEB_cross_section_Å²": {"12 eV": 0.352, "15 eV": 2.41, "20 eV": 7.86, "30 eV": 16.3, "50 eV": 23.7, "70 eV": 25.6, "100 eV": 25.3, "200 eV": 20.4, "500 eV": 12.1, "1000 eV": 7.4}, "its_peak": {"eV": 79, "Å²": 25.7}, "BEB_rate_coefficient_for_Maxwellian_electrons_m³_per_s": {"kT = 2 eV": 3.5e-16, "kT = 3 eV": 3.5e-15, "kT = 5 eV": 2.7e-14, "kT = 10 eV": 1.6e-13}, "agreement": "Its first level, at 10.65 eV, is 4% above ωB97M-V's vertical ionisation energy. Its peak is 14% above that on Hartree–Fock's levels, and its rate at kT = 3 eV is 43% above theirs."}, "in_ωB97M-V": {"dipole_moment_D": 1.56, "mean_polarisability_Å³": 16.5}, "atoms_in_ωB97X-D3(BJ)_Å": "Si 0.000 0.000 0.000; H 0.440 0.343 1.369; C -0.386 -3.463 -0.021; C -0.992 -2.354 0.826; O -1.163 -1.156 0.075; H -1.008 -3.649 -0.910; H -0.320 -4.397 0.560; H 0.626 -3.190 -0.355; H -0.361 -2.162 1.714; H -1.987 -2.651 1.195; C -2.831 1.055 -1.873; C -2.032 1.632 -0.716; O -0.660 1.253 -0.808; H -2.404 1.382 -2.834; H -2.815 -0.044 -1.836; H -3.878 1.393 -1.825; H -2.461 1.301 0.246; H -2.065 2.734 -0.731; C 1.841 0.337 -3.015; C 1.329 -0.818 -2.172; O 1.345 -0.484 -0.783; H 1.865 0.055 -4.080; H 2.860 0.616 -2.705; H 1.189 1.215 -2.896; H 0.308 -1.102 -2.486; H 1.968 -1.707 -2.300", "run_times": ["ωB97X-D3(BJ) relaxations of a neutral species, with its vibrations, and its single points in four functionals and with spin–orbit coupling, and its ions at that structure, its Hartree–Fock orbitals and its dipole in small fields, in PySCF (26 atoms): 1,027 s on 16 vCPUs (AMD EPYC).", "ωB97X-D3(BJ) single points of a neutral and its cation, with the neutral's Hartree–Fock orbitals and G0W0 levels, in PySCF (26 atoms): 197 s on 16 vCPUs (AMD EPYC)."]}